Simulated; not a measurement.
{"formula": "Sc3Ge2", "space_group": "P4/mbm", "property": "electron–phonon coupling and superconductivity", "method": {"name": "Harmonic phonons and their coupling to the electrons by linear response in r²SCAN, without spin–orbit coupling, and then the isotropic Eliashberg equations, with an assumed μ* of 0.13, the conventional value (arXiv:cond-mat/9604124), which we take at the phonons' root mean square energy", "program": "dft", "known_error": "In our tests on 39 superconductors it gave 0.3 to 5.5 times the measured transition temperature, and typically 1.3 times, on 20 its λ was typically 1.5 times the value inferred from experiment, and a few metals that hardly superconduct, or don't, got transitions of up to 12 K."}, "notes": ["The mesh of phonons stands for a supercell 13 Å wide. The electrons' smearing of 0.4 eV, with which the phonons were calculated, can hide a weak charge-density wave. For the sums over the Fermi surface, the phonons and their coupling were interpolated onto a much denser mesh.", "Spin fluctuations are left out, and if they are strong here they would lower the transition, or remove it.", "Our own script gets the gap at 0 K, which is Δ and not 2Δ, from the isotropic transition by Mitrović's fit, the coherence length from that gap, and the penetration depth from λ and the plasma energy, as means over directions for a crystal without defects."], "caution": "Some of these results are doubtful; see the notes after them.", "values": {"electron_phonon_coupling_lambda": 0.5, "lambda_by_the_element_that_moves": {"Sc": 0.28, "Ge": 0.22}, "three_lowest_branches_share_of_lambda_percent": 19, "most_strongly_coupled_share_of_the_zone_that_gives_half_of_lambda_percent": 46, "superconducting_temperature_K": 1.4, "superconducting_temperature_at_other_mu_star_K": {"0.10": 2.4, "0.16": 0.7}, "superconducting_temperature_anisotropic_K": 2.8, "superconducting_temperature_by_mcmillans_formula_K": 1.6, "superconducting_temperature_by_allen_and_dynes_formula_K": 1.6, "superconducting_gap_meV": 0.21, "gap_spread_percent": 130, "london_penetration_depth_nm": 79, "coherence_length_nm": 190, "sommerfeld_coefficient_with_phonon_enhancement_mJ_per_K2_per_mol_of_formula_units": 15, "states_of_both_spins_at_fermi_level_per_eV_per_atom": 0.87, "plasma_energy_eV": 3.1, "root_mean_square_fermi_speed_1e6_m_per_s": 0.29, "coupling_weighted_logarithmic_mean_phonon_energy_meV": 19, "coupling_weighted_root_mean_square_phonon_energy_meV": 21, "lambda_times_mean_square_phonon_energy_meV2": 220, "phonon_energy_below_which_half_of_lambda_lies_meV": 20, "highest_phonon_energy_meV": 33}, "structure": {"cell": {"a": 7.094, "c": 3.977}, "sites": [["Sc", "2a", 0, 0, 0], ["Sc", "4h", 0.1717, 0.6717, 0.5], ["Ge", "4g", 0.3705, 0.8705, 0]], "relaxed_in": "r²SCAN", "starting_structure": "a calculated one from the Alexandria database"}, "ground_state": {"method": "r²SCAN", "program": "dft", "energy_above_hull_meV_per_atom": 84, "magnetic_order": "none"}, "notes_on_the_results": {"notes": ["The anisotropic transition temperature is from equations that let the gap vary over the Fermi surface, and follow the density of states away from the Fermi level. At a quarter of that temperature, the middle 90% of the states at the Fermi level have gaps of 0.02 to 0.46 meV, a spread of 128% of their mean. Those gaps fall into two groups, with about 20% of the states near 0.05 and the rest near 0.44 meV.", "The isotropic gap and coherence length may be far off in a crystal with two groups of gaps.", "With an eighth of the points on the mesh for the Fermi surface, λ comes out within 1%, and the transition within 0.1 K. The full mesh's density of states is within 3% of the converged one. The phonons' own mesh wasn't refined. At q = (0.5, 0, 0) and q = (0.5, 0, 0.5) in the reciprocal axes of the cell that is given, where a distortion would double the primitive cell, the phonons are merely interpolated, so an instability there could be missed.", "A run warned that the anisotropic equations gave gaps of both signs. An assumed μ* can then stand for too little repulsion, so their transition temperature may be too high."]}, "run_times": {"this_property": ["r²SCAN single point, 2 runs (10 atoms): 6 s (48 k-points) and 14 s (448 k-points) on 4 vCPUs (Intel Xeon).", "r²SCAN relaxation (10 atoms, 180 k-points, 2 steps): 22 s on 4 vCPUs (Intel Xeon).", "r²SCAN DFPT electron–phonon coupling with its ground state, Boltzmann resistivity and Eliashberg equations (10 atoms, 216 k-points, 8-point q-mesh, 4,096-point fine k- and q-mesh): 26 min on 60 vCPUs (Intel Xeon).", "Together these used 26 vCPU-hours."]}}